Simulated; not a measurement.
{"series": "Capture at the levels of Rh_i in zinc-blende GaAs", "what_changes": "the charge", "about": "These values are gathered from the members' own records, and the series may have further members that aren't given here. A pair of members is compared in the methods that have both. The methods disagree on it if two put it in opposite orders, each by more than any stated margin, and it's otherwise too close to tell if one is within that margin. Signs are counted likewise. A percentage is null where the mean size is within the margin. Agreement between methods doesn't show that they're right.", "quantities": [{"quantity": "the level above the valence band, in eV", "methods_and_checks": ["DFT, in supercells of 120 to 224 sites, with the screened hybrid HSE06, r²SCAN with 1/ε∞ of exact exchange (DD-r²SCAN), the middle-range hybrid HISS and plain r²SCAN. Each has its own band edges and its own curves, along the line between the two charges' minima. A small v is a vacancy. HSE06's levels passed their lab check, missing 55 measured ones, mostly in Si, Ge and GaN, by 0.13 eV on average (10% of the gap), while HISS's and r²SCAN's failed it. HSE06's differences within a host missed by 0.14 eV, nearly their own mean size, its only three in oxides were about 0.4 eV too shallow, and no gate oxide or silicon nitride was checked."], "members": [{"member": "(+1/0)", "note": "Its own record has further notes.", "HSE06": 0.78, "DD-r²SCAN": 0.81, "HISS": 1.01, "r²SCAN": 0.59}, {"member": "(0/-1)", "note": "Its own record has further notes.", "HSE06": 1.03, "DD-r²SCAN": 0.96, "HISS": 1.35, "r²SCAN": 0.71}], "agreement": {"margin": 0.03, "all methods": {"on_each_member's_sign": {"agree": 2, "disagree": 0}, "on_each_pair's_order": {"disagree": 0}}, "DD-r²SCAN against HSE06": {"on_each_member's_sign": {"agree": 2, "disagree": 0}, "on_each_pair's_order": {"disagree": 0}, "mean_difference": -0.02, "mean_absolute_difference_as_percent_of_the_mean_size": 5.5, "mean_absolute_difference_in_changes_between_members_as_percent_of_their_mean_size": 40.0}, "HISS against HSE06": {"on_each_member's_sign": {"agree": 2, "disagree": 0}, "on_each_pair's_order": {"disagree": 0}, "mean_difference": 0.275, "mean_absolute_difference_as_percent_of_the_mean_size": 30.4, "mean_absolute_difference_in_changes_between_members_as_percent_of_their_mean_size": 36.0}, "r²SCAN against HSE06": {"on_each_member's_sign": {"agree": 2, "disagree": 0}, "on_each_pair's_order": {"disagree": 0}, "mean_difference": -0.255, "mean_absolute_difference_as_percent_of_the_mean_size": 28.2, "mean_absolute_difference_in_changes_between_members_as_percent_of_their_mean_size": 52.0}}}, {"quantity": "the mean of the two charges' relaxation energies, in eV", "methods_and_checks": ["DFT, in supercells of 120 to 224 sites, with the screened hybrid HSE06, r²SCAN with 1/ε∞ of exact exchange (DD-r²SCAN), the middle-range hybrid HISS and plain r²SCAN. Each has its own band edges and its own curves, along the line between the two charges' minima. A small v is a vacancy. These missed their lab check: 20 in HSE06, mostly in GaN, were too large by 0.17 eV on average (53% of their mean), as an offset and not a factor, though changes within a host were good to 28%."], "members": [{"member": "(+1/0)", "note": "Its own record has further notes."}, {"member": "(0/-1)", "note": "Its own record has further notes."}]}]}